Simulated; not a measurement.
{"formula": "Ce3PuO4Cl4", "space_group": "P4mm", "property": "electric field gradients and quadrupole couplings", "method": {"name": "r²SCAN+U (U = 1 eV on Ce and 1 eV on Pu)", "program": "dft", "known_error": "In our tests on 74 crystals, none a known magnet or with a U, 83 quadrupole couplings lay typically 10% from the measured ones, but small ones can be far off, and in four salts with nearly degenerate d orbitals Fe's Mössbauer splittings were mostly 1.6 to 3 times too large."}, "notes": ["The gradients are for atoms at rest. Vzz is the tensor's principal value of largest size. A coupling is the size of eQVzz/h, for the isotope's tabulated quadrupole moment Q (Stone, IAEA, INDC(NDS)-0833, 2021). A site's number counts its element's sites in the structure's order.", "Spin–orbit coupling is left out, which can move the gradients at and beside Ce and Pu. In our tests it moved some heavy elements' by next to nothing, and Bi's in Bi₂Se₃ by over half.", "The remaining notes are on the crystal's structure and ground state.", "In our tests on UO₂, CeO₂ and CeF₃, the gap in r²SCAN+U was about 1 to 3 eV too narrow (against the measured gaps in Chen and Kaltsoyannis, J. Phys. Chem. C 126, 11426, 2022; Lukens et al., Chemical Science, 2023; and Itoh et al., Journal of Luminescence, 2009).", "r²SCAN+U can choose the wrong magnetic order, or give one to a crystal that really has none."], "caution": "Some of these results are doubtful; see the notes after them.", "structure": {"cell": {"a": 4.064, "c": 13.78}, "sites": [["Ce", "1a", 0, 0, 0], ["Ce", "1a", 0, 0, 0.4974], ["Ce", "1b", 0.5, 0.5, 0.6723], ["Pu", "1b", 0.5, 0.5, 0.1738], ["O", "2c", 0.5, 0, 0.0871], ["O", "2c", 0.5, 0, 0.5846], ["Cl", "1a", 0, 0, 0.269], ["Cl", "1a", 0, 0, 0.7694], ["Cl", "1b", 0.5, 0.5, 0.3992], ["Cl", "1b", 0.5, 0.5, 0.9022]], "relaxed_in": "r²SCAN+U (U = 1 eV on Ce and 1 eV on Pu)", "starting_structure": "a calculated one, made by putting other elements into a structure from the Materials Project or the Crystallography Open Database and relaxing it with the learned potential PET-OMat"}, "values": {"sites": {"Ce1": {"Vzz_1e21_V_per_m2": null}, "Ce2": {"Vzz_1e21_V_per_m2": null}, "Ce3": {"Vzz_1e21_V_per_m2": null}, "Pu": {"Vzz_1e21_V_per_m2": null}, "O1": {"Vzz_1e21_V_per_m2": -1.02, "asymmetry": 0.92, "isotope": "17O", "quadrupole_coupling_size_MHz": 0.631, "highest_NQR_line_MHz": 0.169}, "O2": {"Vzz_1e21_V_per_m2": -0.39, "asymmetry": 0.32, "isotope": "17O", "quadrupole_coupling_size_MHz": 0.24, "highest_NQR_line_MHz": 0.071}, "Cl1": {"Vzz_1e21_V_per_m2": -1.26, "asymmetry": 0.12, "Vzz_axis": "at 74° to its shortest bond (to Pu)", "isotope": "35Cl", "quadrupole_coupling_size_MHz": 2.49, "highest_NQR_line_MHz": 1.25}, "Cl2": {"Vzz_1e21_V_per_m2": -0.88, "asymmetry": 0.44, "Vzz_axis": "along c (towards a neighbouring Ce)", "isotope": "35Cl", "quadrupole_coupling_size_MHz": 1.74, "highest_NQR_line_MHz": 0.897}, "Cl3": {"Vzz_1e21_V_per_m2": 0.29, "asymmetry": 0.72, "Vzz_axis": "at right angles to c", "isotope": "35Cl", "quadrupole_coupling_size_MHz": 0.571, "highest_NQR_line_MHz": 0.309}, "Cl4": {"Vzz_1e21_V_per_m2": -0.63, "asymmetry": 0.44, "Vzz_axis": "along c (towards a neighbouring Ce)", "isotope": "35Cl", "quadrupole_coupling_size_MHz": 1.25, "highest_NQR_line_MHz": 0.646}}}, "ground_state": {"method": "r²SCAN+U", "program": "dft", "energy_above_hull_meV_per_atom": 1, "magnetic_order": "ferromagnetic", "kind_of_order_is_decided_in_this_method": false}, "notes_on_the_results": {"notes": ["In 10²¹ V/m², Vzz comes out as +5.3 (asymmetry 0.47) at Ce1, +4.7 (asymmetry 0.70) at Ce2, +4.96 (asymmetry 0.66) at Ce3 and +20.7 (asymmetry 0.24) at Pu. That isn't given as a value, since the f shell may be partly filled, and this calculation can't be relied on for which of its orbitals are filled.", "By Löwdin's projections, Cl1's p orbital along the axis of Vzz holds 1.81 electrons, and the two across it 1.80 each on average; Cl2's p orbital along the axis of Vzz holds 1.83 electrons, and the two across it 1.83 each on average; Cl4's p orbital along the axis of Vzz holds 1.82 electrons, and the two across it 1.83 each on average. These counts move charge from anions to cations, so they compare only between sites with like neighbours, and to about 0.03 electron. In our tests an imbalance of under 0.2 electron followed the gradient poorly.", "The gradients are those of the magnetic state, whose order, uneven filling of the orbitals or slight distortion can give a site a gradient or an asymmetry that the structure's symmetry forbids. Where it makes a site's atoms differ, the largest is given. Vzz runs from −1.02 to +0.73 at O1 and from −0.39 to −0.32 at O2. An NQR line leaves out the hyperfine field of that order, which would split it.", "Where the asymmetry is near 1, Vzz's sign and axis say little.", "The remaining notes are on the crystal's structure and ground state.", "The ground state's moments on plutonium are the spins alone, without the orbital moments that spin–orbit coupling brings. The real moments on plutonium, and their order, may be quite different, or they may vanish.", "The magnetic order is undecided, since the lowest states are too close to rank with confidence.", "An order of the f orbitals strains the crystal by up to 0.2% and shifts atoms by up to 0.03 Å, which is averaged out in the structure that is given.", "The electrons with a U may settle in several states, and this is the lowest that a search found in this cell."]}, "run_times": {"this_property": ["r²SCAN+U single point with electric field gradients (12 atoms, 168 k-points, spin-polarised): 2.2 min on 16 vCPUs (Intel Xeon).", "r²SCAN+U single point (12 atoms, 168 k-points, spin-polarised): 2.5 min on 16 vCPUs (Intel Xeon).", "Together these used 75 vCPU-minutes."]}}